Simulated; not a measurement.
{"molecule": "HfMe4", "what": "The cross section and rate for the ionisation of tetramethylhafnium by electrons, with its polarisability, in the gas", "formula": "C4H12Hf", "ligands": {"Me": "methyl"}, "about": "Each species is calculated as one molecule in vacuum, in its lowest form found. Molecules are chosen to fill series, and some have never been made.", "series": ["The ions of MMe4, in the gas", "The ions of HfX4, in the gas", "The ions of HfCp₄₋ₙMeₙ, in the gas", "The ions of HfMeₙ, in the gas", "The ions of HfMe₄₋ₙFₙ, in the gas", "The ions of HfMe₄₋ₙClₙ, in the gas", "The ions of HfMe₄₋ₙ(NMe2)ₙ, in the gas"], "method": {"structure": "The lowest form found of the neutral, a singlet, from starts that the learned potential OrbMol-v2 proposed. It was relaxed in ωB97X-D3(BJ), in PySCF.", "cross_section": "The binary-encounter-Bethe (BEB) model of Kim and Rudd (Phys. Rev. A 50, 3954), a formula with no fitted constant, on the binding and kinetic energies of Hartree–Fock orbitals from PySCF 2.15.1. Those are in def2-TZVP. The level with the largest share (100%) of the orbital that ωB97X-D3(BJ)'s ion lacks is moved to ωB97M-V's vertical ionisation energy, as is any that lies above that, and the others keep Hartree–Fock's energies, which are often too deep. The rates depend strongly on those levels, so they're rougher than the peak. It's the total over all the ions that a collision gives, but leaves out excitation followed by autoionisation. Orbitals of like energies are listed together. Atoms beyond Ne have that basis uncontracted, and SBKJC core potentials, after Huo and Kim (Chem. Phys. Lett. 319, 576). Ionisation from those cores is left out.", "on_G₀W₀'s_levels": "The same sum, on ωB97X-D3(BJ)'s orbitals in that basis, with their binding energies from PySCF's G₀W₀ (density-fitted, by analytic continuation), and with no level moved. Each estimates a band of the photoelectron spectrum, without spin–orbit coupling, though beyond about 20 eV a real band often breaks up into satellites. Levels that DFT puts deeper than 40 eV only keep DFT's energies, and are marked so. A level's make-up is Löwdin's, in the free atoms' orbitals.", "dipole_and_polarisability": "ωB97M-V without its VV10 term, in PySCF, with all electrons in x2c-TZVPPall and diffuse functions. The polarisability is the electronic part alone, from the dipole in small static fields."}, "checks_against_measurements": ["On 1 measured peak cross section of a transition metal's compound, BEB on Hartree–Fock's levels is off by 0.30 Å² (2.0%), but that is too few to judge. BEB on G₀W₀'s levels is off by 9.7%.", "The rates, and the cross sections away from the peak, aren't checked.", "On 23 measured first photoelectron bands of transition metals' compounds (mostly closed shells), G₀W₀ is off by a mean of 0.25 eV (2.6%) and at most 0.7 eV, which passes the limit of 5% that was set beforehand. Their deeper levels aren't checked.", "On 16 measured polarisabilities (of hydrides, halides, three metallocenes and OsO4), ωB97M-V is off by a mean of 0.31 Å³ (3.6%), which passes the limit of 6% that was set beforehand, as do its trends. It had no case like this one, so this counts as unchecked."], "vertical_ionisation_energy_eV": {"ωB97M-V": 9.54, "PBE0-D3(BJ)": 9.2, "r²SCAN-D4": 8.85, "B2GP-PLYP-D3(BJ)": 9.37, "CCSD(T)": 9.55}, "Hartree–Fock_orbitals_[binding_eV,kinetic_eV,electrons]": [[10.6, 31.9, 6, "moved to the ionisation energy"], [11.7, 25.5, 2], [14.2, 25.5, 6], [14.6, 24.0, 10], [24.5, 32.7, 8], [44.4, 43.2, 6], [81.1, 33.1, 2], [304.3, 435.9, 8]], "BEB_cross_section_Å²": {"10 eV": 0.201, "12 eV": 1.14, "15 eV": 2.94, "20 eV": 7.23, "30 eV": 12.7, "50 eV": 16.7, "70 eV": 17.4, "100 eV": 16.7, "200 eV": 13.0, "500 eV": 7.5, "1000 eV": 4.52}, "its_peak": {"eV": 69, "Å²": 17.4}, "BEB_rate_coefficient_for_Maxwellian_electrons_m³_per_s": {"kT = 2 eV": {"value": 5.7e-16, "with_the_methods'_highest_and_lowest_ionisation_energies": [5.7e-16, 8.4e-16]}, "kT = 3 eV": {"value": 4.3e-15, "with_the_methods'_highest_and_lowest_ionisation_energies": [4.3e-15, 5.6e-15]}, "kT = 5 eV": {"value": 2.6e-14, "with_the_methods'_highest_and_lowest_ionisation_energies": [2.6e-14, 3.1e-14]}, "kT = 10 eV": {"value": 1.3e-13, "with_the_methods'_highest_and_lowest_ionisation_energies": [1.3e-13, 1.4e-13]}}, "on_G₀W₀'s_levels": {"G₀W₀_levels_[binding_eV,kinetic_eV,electrons,make-up]": [[9.6, 32.8, 6, "70% C 2p"], [10.9, 25.6, 2, "73% C 2p"], [13.4, 26.2, 6, "58% C 2p, 39% H 1s"], [13.8, 24.5, 10, "57% C 2p, 36% H 1s"], [21.4, 33.5, 8, "51% C 2s, 41% H 1s"], [40.4, 43.2, 6, "97% Hf 5p", "DFT's"], [72.7, 33.6, 2, "96% Hf 5s", "DFT's"], [278.5, 435.5, 8, "99% C 1s", "DFT's"]], "BEB_cross_section_Å²": {"10 eV": 0.148, "12 eV": 1.16, "15 eV": 3.47, "20 eV": 8.03, "30 eV": 14.0, "50 eV": 18.2, "70 eV": 18.8, "100 eV": 18.0, "200 eV": 13.9, "500 eV": 8.0, "1000 eV": 4.81}, "its_peak": {"eV": 68, "Å²": 18.8}, "BEB_rate_coefficient_for_Maxwellian_electrons_m³_per_s": {"kT = 2 eV": 6e-16, "kT = 3 eV": 4.7e-15, "kT = 5 eV": 2.9e-14, "kT = 10 eV": 1.4e-13}, "agreement": "Its first level, at 9.64 eV, is 1% above ωB97M-V's vertical ionisation energy without its spin–orbit shift. Its peak is 8% above that on Hartree–Fock's levels, and its rate at kT = 3 eV is 9% above theirs."}, "in_ωB97M-V": {"dipole_moment_D": 0.01, "mean_polarisability_Å³": 14.5}, "atoms_in_ωB97X-D3(BJ)_Å": "Hf 0.000 0.000 0.000; C 0.683 -1.319 -1.645; H 1.124 -0.741 -2.478; H -0.150 -1.914 -2.065; H 1.454 -2.035 -1.301; C 0.591 -0.878 1.947; H 0.765 -1.968 1.871; H 1.524 -0.426 2.333; H -0.188 -0.725 2.717; C -2.207 0.196 -0.076; H -2.700 -0.484 0.643; H -2.606 -0.045 -1.079; H -2.535 1.224 0.169; C 0.927 2.002 -0.217; H 1.263 2.403 0.757; H 0.218 2.735 -0.646; H 1.811 1.976 -0.882", "run_times": ["ωB97X-D3(BJ) relaxations of a neutral species, with its vibrations, and its single points in four functionals and with spin–orbit coupling, and its ions at that structure, its Hartree–Fock orbitals and its dipole in small fields, in PySCF (17 atoms): 857 s on 8 vCPUs (AMD EPYC).", "ωB97X-D3(BJ) single points of a neutral and its cation, with the neutral's Hartree–Fock orbitals and G0W0 levels, in PySCF (17 atoms): 57 s on 8 vCPUs (Intel Xeon)."]}